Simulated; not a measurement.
{"formula": "Pd7O8", "space_group": "Pm-3", "property": "band gap", "method": {"name": "HSE06, without phonons or spin–orbit coupling", "program": "dft", "known_error": "In our tests HSE06 and r²SCAN disagreed on which magnets are half-metals, as on Co₂MnSi and Co₂FeSi, and we have no test of one spin's gap against measurement."}, "notes": ["HSE06 exaggerates a metal's splitting of the spins, and can make a half-metal of one that really has no such gap, or no moments.", "The calculation keeps the crystal's symmetry, so it could miss a gap that needs orbitals or charges to order, or atoms to pair.", "Spin–orbit coupling, which is left out, can open a gap in a partly filled 4d or 5d shell.", "The remaining notes are on the crystal's structure and ground state.", "Without a U, r²SCAN can turn an insulating oxide or halide with moments into a metal.", "r²SCAN can give a metal moments that are too large, or that the real one lacks, and can choose the wrong order."], "values": {"band_gap_eV": 0.0, "gap_of_one_spin_eV": 0.85}, "structure": {"cell": {"a": 5.673}, "sites": [["Pd", "1a", 0, 0, 0], ["Pd", "6f", 0.2529, 0, 0.5], ["O", "8i", 0.2361, 0.2361, 0.2361]], "relaxed_in": "r²SCAN", "starting_structure": "a calculated one from the Materials Project"}, "ground_state": {"method": "r²SCAN", "program": "dft", "energy_above_hull_meV_per_atom": 73, "band_gap_eV": 0.0, "magnetic_order": "ferromagnetic"}, "notes_on_the_results": {"notes": ["It is a half-metal in HSE06: the majority spin has a gap of 0.85 eV, with the Fermi level about 0.3 eV above the gap's lower edge.", "In r²SCAN it isn't a half-metal."]}, "run_times": {"this_property": ["HSE06 single point with band energies, 2 runs (15 atoms, 5×5×5 k-mesh, bands at 5 k-points, spin-polarised): 44 s to 2.3 min each on 16 vCPUs (AMD EPYC).", "PBEsol+U single point, 5 runs (15 atoms, 3×3×3 k-mesh, spin-polarised): 5 to 12 s each on 4 vCPUs (AMD EPYC), summing to 36 s.", "PBEsol+U search for the lowest filling of the orbitals (15 atoms, 3×3×3 k-mesh, spin-polarised, light settings): 23 s on 4 vCPUs (AMD EPYC).", "Together these used 52 vCPU-minutes."]}}